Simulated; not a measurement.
{"material": "amorphous InGaZnO₄", "defect": "Ga in place of Zn", "method": "These results are calculated by density functional theory, in the hybrid HSE06 unless a key names another functional. The film is modelled by 6 periodic cells, with no surface, which were chosen from 8 for a low energy and a wide gap. First the learned potential PET-MAD-S 1.6 quenched them from the melt at about 60 K/ps, with springs to keep hot anions from pairing. r²SCAN then aged each by keeping whichever of over 100 local disturbances lowered it, and r²SCAN+rVV10 relaxed it to zero stress. Plain r²SCAN then relaxed its atoms once more. Each site is a random Zn atom of a cell. The film only relaxes about the defect, and isn't melted or annealed with it, so an impurity that was there during growth may be bonded otherwise. Our plane-wave PAW DFT code relaxed each charge at fixed volume and spin, first in r²SCAN (500 eV) from distorted starts and from the neighbouring charges' structures, and then in HSE06 (450 eV) from the best of those, at the k-point (¼, ¼, ¼), with Γ too for the band edges. Spin–orbit coupling and zero-point motion are left out. Charged cells have Kumagai and Oba's correction, and vertical levels that of Gake et al., both in our own code, with the film's dielectric constants from perturbation theory in r²SCAN, at Γ in one to three of its cells.", "known_error": "In our tests, mostly on vacancies, H and main-group guests in oxides and nitrides, a site's thermodynamic level in HSE06 moved by 0.05 eV in VASP at the same structures (root mean square), by 0.2 in a cell four times as large, and by 0.2 with 60% more starts, which moved a mean of six sites by 0.1. Most hardly moved, and a few by 1 eV or more. Those starts moved HSE06's vertical levels by 0.4 eV, and formation energies in both HSE06 and r²SCAN by 0.2, apart from two sites in Si₃N₄. Where we compared them, HSE06's gaps of such cells lay from about 1.5 eV under measured ones (SiO₂ and AlN) to about 1 over (Nb₂O₅), so whether a level near an edge is in a real film's gap isn't settled.", "check_against_measurements": "In HSE06, eleven vertical levels in amorphous oxides were 0.9 eV from measured absorption, photoemission and detrapping energies (root mean square), which misses our bar of 0.6, though an absorption also has the attraction that these leave out. The error in a change was 1.2 eV, against 2.1 for predicting none. HSE06's thermodynamic levels in two silicate glasses failed against redox potentials in melts: under 80% of pairs were in order, and changes were worse than predicting none. A melt compensates each charge and these cells don't, and the errors follow the defect's charge, by about 1 eV for each unit.", "definitions": "A level is the Fermi level at which two relaxed charges are equal in energy, whatever barrier lies between them. A vertical level keeps the atoms of its first charge, and has no attraction between electron and hole. Each method's edges are its own highest filled and lowest empty levels of the same cell with nothing added. They can be tail states, and they and the film's own traps can lie on the miscoordinated atoms that a fast quench leaves. U is the level at which a charge gains an electron less that at which it loses one. It is given only at sites where every carrier is on or beside the defect, and the spin on the Ga changes in both steps with no bond between anions made or broken, so its mean needn't be the difference of the mean levels. A carrier counts as spread if under about half of it lies in a sphere of 15 atoms' volume. So small a cell can't hold a shallow, hydrogen-like state. A state with no unpaired electron is spin-restricted. Each method has its own state of each charge, which is the lowest that it found, except that one with a spread carrier has to be 0.7 eV lower to count, and one with a carrier trapped elsewhere 0.5 eV. Charges that weren't tried can be lower, as the film itself can trap further carriers. A bond is any contact within 0.45 Å of the covalent radii's sum that no third atom bridges at over 80°. Formation energies have the Fermi level at the method's own valence edge, and exchange atoms with α-Ga and hcp Zn. They leave out what the glass itself gained, where undoing the defect shows a gain. If the Ga held all the change, its formal valence would be the charge plus 2. An atom's spin or share is that in its Voronoi cell.", "charges_tried": ["+1", "0", "−1"], "site": "2 of 6", "place_angstrom": [2.5, 2.79, 5.85], "bonds_of_the_Zn_that_was_there_in_r2scan": "O at 1.91, O at 1.95, O at 1.99, O at 2.03 Å", "the_host_cells_atoms_by_number_of_bonds_in_r2scan": {"Ga": {"4": 6, "5": 8, "6": 1}, "In": {"5": 10, "6": 5}, "O": {"3": 24, "4": 36}, "Zn": {"4": 9, "5": 6}}, "structure_before_relaxing_made_from_the_r2scan_host": {"lattice_angstrom": [[10.762, 0.066, 0.097], [0.063, 10.805, 0.177], [0.095, 0.18, 10.939]], "positions_angstrom": {"Ga1": [2.59, 1.94, 9.95], "Ga2": [9.46, 5.18, 1.3], "Ga3": [8.39, 5.13, 3.94], "Ga4": [1.26, 4.55, 8.1], "Ga5": [6.29, 9.72, 11.12], "Ga6": [4.01, 0.73, 1.12], "Ga7": [6.74, 2.55, 2.58], "Ga8": [10.68, 6.8, 5.81], "Ga9": [8.2, 8.57, 4.91], "Ga10": [0.87, 7.82, 10.65], "Ga11": [3.27, 10.95, 4.59], "Ga12": [10.82, 9.31, 8.26], "Ga13": [5.03, 8.96, 6.16], "Ga14": [10.84, 10.17, 5.41], "Ga15": [7.65, 3.0, 7.92], "In16": [9.28, 6.02, 9.02], "In17": [0.11, 2.49, 3.29], "In18": [4.53, 4.32, 8.61], "In19": [1.58, 4.73, 0.12], "In20": [3.79, 6.86, 1.08], "In21": [5.02, 1.25, 7.4], "In22": [2.47, 7.81, 7.76], "In23": [6.45, 4.66, 0.59], "In24": [7.12, 6.26, 6.6], "In25": [5.58, 7.35, 9.18], "In26": [9.94, 1.98, 0.24], "In27": [10.5, 1.49, 8.12], "In28": [7.66, 9.73, 8.04], "In29": [9.11, 10.71, 2.88], "In30": [1.54, -0.77, 1.87], "O31": [0.79, 1.58, 9.8], "O32": [6.65, 2.2, 6.33], "O33": [8.01, 4.81, 7.81], "O34": [10.56, 5.55, 7.14], "O35": [3.7, 5.92, 4.23], "O36": [1.93, 3.27, 3.97], "O37": [2.5, 5.78, 7.56], "O38": [8.74, 2.41, 9.47], "O39": [5.19, 3.3, 3.35], "O40": [0.21, 6.23, 1.0], "O41": [3.24, 0.99, 2.78], "O42": [0.17, 4.73, 9.59], "O43": [0.91, 6.65, 4.17], "O44": [9.47, 10.35, 9.03], "O45": [1.7, 10.01, 4.28], "O46": [2.45, 6.85, 10.43], "O47": [6.78, 5.02, 4.88], "O48": [5.78, 6.3, 1.88], "O49": [5.98, 2.78, 8.81], "O50": [10.55, 3.63, 1.44], "O51": [3.52, 1.16, 5.84], "O52": [9.92, 0.97, 4.46], "O53": [4.34, 8.73, 8.19], "O54": [4.11, 3.74, 6.53], "O55": [4.89, 8.53, 10.82], "O56": [5.25, 6.01, 7.52], "O57": [10.02, 9.07, 4.0], "O58": [6.51, 7.97, 5.59], "O59": [0.98, 3.03, 7.03], "O60": [4.65, 9.75, 4.46], "O61": [8.87, 6.41, 2.65], "O62": [7.66, 8.47, 0.38], "O63": [3.41, 2.37, 0.53], "O64": [7.3, 1.08, 3.52], "O65": [8.87, 6.82, 5.34], "O66": [8.54, 0.46, 0.73], "O67": [9.07, 2.29, 6.86], "O68": [7.85, 4.05, 2.41], "O69": [2.81, 10.54, 0.41], "O70": [7.53, 7.61, 8.38], "O71": [5.66, 10.69, 1.51], "O72": [9.84, 4.11, 4.41], "O73": [6.04, 10.35, 6.89], "O74": [6.3, 2.59, 0.79], "O75": [10.92, 0.94, 1.97], "O76": [0.5, 8.24, 6.59], "O77": [1.64, 9.1, 9.21], "O78": [10.29, 7.79, 9.43], "O79": [2.63, 3.78, 9.35], "O80": [3.59, 0.92, 8.82], "O81": [8.37, 5.52, 10.86], "O82": [0.57, 10.71, 7.01], "O83": [2.87, 4.91, 1.76], "O84": [3.44, 7.96, 5.93], "O85": [5.09, 5.59, 10.27], "O86": [6.61, 10.75, 9.64], "O87": [8.71, 9.92, 6.14], "O88": [10.83, 8.96, 1.07], "O89": [7.55, 9.1, 3.23], "O90": [2.63, 8.15, 2.28], "Zn91": [9.31, 9.74, 10.92], "Zn92": [3.38, 3.04, 2.48], "Zn93": [7.36, 7.53, 2.01], "Zn94": [2.01, 5.19, 3.55], "Zn95": [7.1, 1.61, 10.35], "Zn96": [2.75, 7.88, 4.16], "Zn97": [6.07, 10.35, 3.41], "Zn98": [5.56, 3.35, 5.28], "Zn99": [5.35, 5.39, 3.52], "Zn100": [10.04, 3.86, 6.28], "Zn101": [10.63, 7.55, 2.73], "Zn102": [8.13, 1.13, 5.47], "Zn103": [3.49, 9.87, 9.66], "Zn104": [3.84, 5.79, 6.11], "Ga105": [2.5, 2.79, 5.85]}}, "gap_in_hse06_ev": 2.61, "gap_in_r2scan_ev": 1.39, "levels": [{"charges": "+1/0", "above_valence_edge_in_hse06_ev": null, "below_conduction_edge_in_hse06_ev": null, "notes_on_hse06": ["Here there is no value, as a carrier is spread over the cell at charge 0."]}, {"charges": "0/−1", "above_valence_edge_in_hse06_ev": null, "below_conduction_edge_in_hse06_ev": null, "notes_on_hse06": ["Here there is no value, as a carrier is spread over the cell at charge 0 and −1."]}], "states_in_hse06": [{"charge": "+1", "unpaired_electrons": 0, "lowest_of_the_charges_tried_at_fermi_levels": "throughout the gap", "formation_energy_in_r2scan_ev": -2.5, "correction_included_in_hse06_ev": 0.15, "bonds_of_the_added_Ga": "O at 1.82, O at 1.85, O at 1.86, O at 1.90 Å", "unpaired_electrons_tried_in_either_method": [0], "starts": {"HSE06": 1, "r²SCAN": 6}, "largest_force_ev_per_angstrom": 0.015}, {"charge": "0", "unpaired_electrons": 1, "carriers": "some spread over the cell", "bonds_of_the_added_Ga": "O at 1.82, O at 1.86, O at 1.86, O at 1.90 Å", "atoms_with_most_spin": [{"atom": "In17", "spin": 0.03, "from_the_added_atom_angstrom": 3.5, "bonds": "O at 2.13, O at 2.13, O at 2.13, O at 2.15, O at 2.23 Å"}], "unpaired_electrons_tried_in_either_method": [1], "starts": {"HSE06": 2, "r²SCAN": 11}, "largest_force_ev_per_angstrom": 0.013, "relaxed_positions_of_atoms_that_moved_over_0.15_angstrom": {"O36": [1.94, 3.24, 4.12]}}, {"charge": "−1", "unpaired_electrons": 0, "carriers": "some spread over the cell", "bonds_of_the_added_Ga": "O at 1.83, O at 1.86, O at 1.86, O at 1.90 Å", "other_minima": [{"uncorrected_energy_over_this_in_hse06_ev": 0.93, "unpaired_electrons": 2}], "unpaired_electrons_tried_in_either_method": [0, 2], "starts": {"HSE06": 2, "r²SCAN": 19}, "largest_force_ev_per_angstrom": 0.013, "relaxed_positions_of_atoms_that_moved_over_0.15_angstrom": {"O36": [1.95, 3.24, 4.12]}}]}